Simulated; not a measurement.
{"formula": "C5H10N7NaO2", "space_group": "P-1", "property": "surface energy and band edges", "of": {"face": "(0 1 1)", "termination": "2 H, with HO at 0.46 Å beneath it as cut"}, "method": {"name": "r²SCAN+rVV10 on a slab, with HSE06 for the band edges that are marked so", "program": "dft", "known_error": "In our tests on ten faces, ionisation energies were on average 0.4 eV off in HSE06 and 0.8 in r²SCAN, and up to 1.1 and 1.7 too low (MgO), and seven faces' affinities 0.3 and 0.4 eV off on average, and up to 0.9 and 1.2; the surface energy is untested."}, "notes": ["The band edges are the crystal's own, and leave out the face's states in the gap.", "Layers, chains or molecules can stay where the learned potential left them, with forces under the limit, so the outer atoms' moves are unsure.", "The cut breaks 2.4 Na–O (2.38 Å) bonds per nm², for the two new faces together.", "The slab is bare and stoichiometric. A learned potential (PET-OMat) chose its cut and starting positions, from which r²SCAN+rVV10 relaxed it, with its middle held. A reconstruction may have been missed.", "The remaining notes are on the crystal's structure and ground state.", "The gap in r²SCAN+rVV10 is typically 20 to 30% too narrow, by our tests."], "values": {"surface_energy_J_per_m2": 0.2, "ionisation_energy_eV": 6.74, "electron_affinity_eV": 1.41, "ionisation_energy_hse06_eV": 7.24, "electron_affinity_hse06_eV": 0.89, "gap_at_face_eV": 5.06, "filled_surface_states_above_valence_top_eV": 0.13, "empty_surface_states_below_conduction_bottom_eV": 0.15, "tensile_surface_stress_averaged_over_directions_N_per_m": 0.1, "outer_atoms_move_out_from_slab_middle_A": {"H": 0.04}}, "structure": {"cell": {"a": 6.919, "b": 8.124, "c": 8.423, "alpha": 92.73, "beta": 91.83, "gamma": 106.25}, "sites": [["Na", "2i", 0.1352, 0.0807, 0.1683], ["C", "2i", 0.1984, 0.5624, 0.6797], ["C", "2i", 0.2136, 0.3475, 0.8823], ["C", "2i", 0.25, 0.5137, 0.0864], ["C", "2i", 0.3953, 0.7599, 0.484], ["C", "2i", 0.4031, 0.676, 0.6363], ["O", "2i", 0.108, 0.1899, 0.4185], ["O", "2i", 0.2013, 0.9516, 0.9245], ["N", "2i", 0.2122, 0.5029, 0.8383], ["N", "2i", 0.2363, 0.6122, 0.9685], ["N", "2i", 0.2369, 0.349, 0.0395], ["N", "2i", 0.2374, 0.8051, 0.4249], ["N", "2i", 0.3004, 0.8854, 0.2929], ["N", "2i", 0.4477, 0.1908, 0.6083], ["N", "2i", 0.4881, 0.8877, 0.2735], ["H", "2i", -0.0154, 0.1799, 0.4772], ["H", "2i", 0.0851, 0.6326, 0.6789], ["H", "2i", 0.1466, 0.4491, 0.5979], ["H", "2i", 0.2094, 0.1768, 0.4972], ["H", "2i", 0.2009, 0.2409, 0.7975], ["H", "2i", 0.2182, 0.8393, 0.9482], ["H", "2i", 0.2679, 0.5618, 0.2092], ["H", "2i", 0.32, 1.0073, 0.8649], ["H", "2i", 0.4585, 0.776, 0.7319], ["H", "2i", 0.5122, 0.6014, 0.63]], "relaxed_in": "r²SCAN+rVV10", "starting_structure": "a measured one from the Crystallography Open Database", "slab": {"atoms": 150, "thickness_A": 16.7, "surface_cell": {"a": 6.92, "b": 11.98, "gamma": 99.6}}}, "ground_state": {"method": "r²SCAN+rVV10", "program": "dft", "energy_above_hull_meV_per_atom": 188, "magnetic_order": "none"}, "notes_on_the_results": {"notes": ["Another cut of this face gives 0.22 J/m².", "The remaining notes are on the crystal's structure and ground state.", "Its volume ends 5% smaller than in the measured structure from which it began. The calculation leaves out thermal and zero-point expansion."]}, "run_times": {"this_property": ["The learned potential PET-OMat, first guess at the structure, which DFT may not use (50 atoms): 22 s on 4 vCPUs (Intel Xeon).", "The learned potential PET-OMat, screening and relaxations of candidate slabs, 5 runs: from 8 s (at most 128 atoms) to 12 min (at most 200 atoms, 8 faces) on 16 vCPUs, summing to 39 min.", "r²SCAN+rVV10 relaxation in a fixed cell, 12 runs (cell with vacuum): from 37 s (100 atoms, 6 k-points, 11 steps) to 3.7 min (100 atoms, 6 k-points, 18 steps) on 16 vCPUs, summing to 15 min.", "r²SCAN+rVV10 single point, 21 runs: from 7 s (50 atoms, 36 k-points) to 1.7 min (200 atoms, 6 k-points, cell with vacuum) on 16 vCPUs, summing to 10 min.", "r²SCAN+rVV10 single point with band energies, 8 runs: from 6 s (50 atoms, 12 k-points, bands at 1 k-point) to 2.6 min (150 atoms, 9 k-points, bands at 20 k-points, cell with vacuum) on 16 vCPUs, summing to 9.9 min.", "HSE06 single point with band energies (50 atoms, 12 k-points, bands at 4 k-points): 19 s on 16 vCPUs (Intel Xeon).", "HSE06 single point, 6 runs (4 k-points, cell with vacuum): from 58 s (100 atoms) to 4.2 min (150 atoms) on 16 vCPUs, summing to 11 min.", "Together these used 23 vCPU-hours.", "These runs were for 6 cuts of its faces together."]}}